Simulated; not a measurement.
{"film": "amorphous Ga–Zn oxide (Ga:Zn = 5:1)", "defect": "an oxygen vacancy", "method": "Plane-wave PAW DFT in VASP 6.6.1, with the potentials In_d, Ga_d_GW, Zn, O and H, at 450 eV, in a periodic amorphous cell of about 72 metal atoms, made self-consistent at the one k-point (¼, ¼, ¼). Each run begins with a rough one in PBEsol, which in a charged cell gives a BRMIX warning, as it starts from neutral atoms. Every run is a single point at a structure that r²SCAN relaxed in our DFT code, in a cell that a learned potential had quenched. A defect's structure is a minimum from a search about one site. It needn't be the lowest there, nor its charge the stable one. The cell has one defect for about 100 O, and a uniform background cancels any charge. Its O are matched to the perfect film's by the least movement, which also names any vacant site, and a distance from the defect is from the nearest of that site and its H. The O K edge is the absorption of X-rays by one O's 1s electron, in the dipole approximation, as the mean of three polarisations. The cell is made self-consistent, without spin, with a whole 1s electron or half of one taken from that O and from the cell, in the meta-GGA r²SCAN or LAK. With that density held, the empty levels are found at four special k-points. A line's energy is its level, plus the cost in total energy of the whole hole in the same functional, plus one constant for each method, which puts crystalline ZnO's highest peak at 537.6 eV, the median of seven published spectra, which span 1.1 eV. Lines are Gaussians, 1 eV wide at half height, and there are no vibrations or excitations of a second electron. Everything is for 528 to 548 eV. The edge is where the cross-section first reaches 0.25 Mb, the mean energy is weighted by it, and a peak is a maximum that stands out by 3% of the highest. An initial-state shift is the depth of r²SCAN's 1s level with no hole, less the mean in the perfect cell. For that, the levels of the half of the atoms that lie furthest from the defect are aligned with the perfect cell's. The O is the hydroxyl's, or at a vacancy the one within 4 Å whose level the vacancy changes most, up or down. It's compared with the O at the same site of the perfect film. A film's spectrum would be the mean over all its O. The initial-state shifts aren't corrected for the charged defect's periodic images or background. In, Ga and Zn count as bonded to O within 2.65, 2.35 and 2.5 Å, and to H within 2.45, 2.2 and 2.25, and H to O within 1.3.", "film's_making": "The film is modelled by 8 cubic, periodic and stoichiometric cells of 174 atoms, with no surface and no hydrogen of their own. A learned potential cooled each from a melt, at 10 K/ps from 1,900 to 700 K, at no pressure. r²SCAN relaxed the cells to zero pressure, though a cube keeps a shear stress of about 1 GPa, and aged them: it put a vacancy (neutral, and +2) or a proton at each O, or a hydride beside each metal atom, relaxed, undid that and relaxed again, and kept any form that was over 0.04 eV lower with no O–O or metal–metal bond. A wider search can still find lower ones. A sputtered or ALD film isn't made so, and its structure may differ.", "known_errors": "At three sites in r²SCAN with a whole hole, a 3×3×3 mesh in place of the four k-points changed the cross-section by 1% on average, and moved the edge and peaks by at most 0.1 eV, though a faint peak can come or go. No larger cell was tried, and no second code has repeated a spectrum.", "lab_check": "Six measured peaks of crystalline β-Ga₂O₃, In₂O₃ and Mg(OH)₂ were compared with our nearest ones. On the scale that we had fixed beforehand, from the highest peaks of ZnO and MgO, r²SCAN's with a whole hole were 1.0 eV off on average, or 30% of the peaks' spacing, which misses our bar of 15%. That matched different peaks of MgO, so after seeing the spectra we set the scale here on ZnO alone. On it the miss is 0.5 eV (15%) with a whole hole in either functional, which is no fresh test. Half a hole does as well on the oxides, but gives no separate first peak in the hydroxide. The heights weren't checked, and we found no measured spectrum of a film like these or of a defect.", "series": "O K edges: oxygen vacancies in amorphous Ga–Zn oxide (Ga:Zn = 5:1)", "cell": {"name": "cell 6, site 141", "atoms_with_no_defect": "Ga60 Zn12 O102", "side_Å": 12.78, "film's_density_g/cm³": 5.2}, "charge": "+2", "metals_about_the_vacant_site_in_the_perfect_film": "Ga3", "atoms_within_4_Å_of_the_defect_or_described_below,_by_their_numbers_in_this_cell,_xyz_in_Å": "the vacant site: 0.00 0.00 0.00; O 135: 1.43 -0.69 -0.40; Ga 42: -0.29 -1.81 -0.57; Ga 53: -0.27 1.42 1.60; Ga 44: 1.94 0.98 -0.78; O 108: 0.96 2.10 0.29; O 163: -1.68 0.20 1.83; O 125: 0.46 -2.24 1.20; O 121: -0.52 -1.21 -2.37; O 137: -1.48 1.96 -1.38; O 85: -2.06 -2.09 0.06; Ga 48: 2.21 -1.85 0.81; O 170: 1.50 1.12 -2.57; O 103: 0.92 0.86 2.96; O 109: -1.60 2.74 1.54; Ga 3: -2.73 -1.50 1.69; Ga 2: -0.07 2.10 -3.03; O 76: 0.20 -3.42 -1.49; Ga 41: -2.21 3.19 -0.18; Ga 34: -2.23 -1.53 -2.87; O 149: 3.16 -1.06 2.13; Ga 6: -3.19 1.46 1.89; Ga 22: 1.05 3.81 -0.52", "O": "atom 108", "is": "the most changed O within 4 Å", "neighbours_(and_how_many_O_each_metal_has)": "Ga at 1.84 Å (4 O), Ga at 1.89 Å (4 O), Ga at 1.92 Å (4 O)", "from_the_defect_Å": 2.33, "in_the_perfect_film": "Ga at 1.81 Å (4 O), Ga at 1.83 Å (4 O), Ga at 2.23 Å (5 O)", "moved_from_there_Å": 0.29, "initial-state_shift_in_r²SCAN_eV": 0.75, "of_which_the_change_from_the_perfect_film_eV": 1.05, "absorption_in_the_perfect_film": {"cross-section_in_Mb_at_every_0.5_eV_from_528_eV": {"r²SCAN, whole hole": "0.00 0.00 0.00 0.00 0.00 0.00 0.02 0.07 0.19 0.37 0.60 0.86 1.01 1.01 0.94 0.89 0.92 0.93 0.80 0.69 0.71 0.70 0.63 0.59 0.57 0.56 0.58 0.55 0.47 0.43 0.41 0.37 0.31 0.29 0.31 0.33 0.35 0.34 0.33 0.32 0.33", "r²SCAN, half a hole": "0.00 0.00 0.00 0.00 0.00 0.00 0.02 0.06 0.15 0.27 0.46 0.69 0.84 0.92 0.98 1.05 1.11 1.03 0.86 0.88 0.96 0.90 0.83 0.77 0.75 0.79 0.79 0.69 0.63 0.58 0.52 0.45 0.38 0.36 0.38 0.42 0.41 0.39 0.39 0.38 0.38", "LAK, whole hole": "0.00 0.00 0.00 0.00 0.00 0.00 0.02 0.08 0.20 0.38 0.60 0.86 0.99 0.99 0.92 0.86 0.89 0.89 0.78 0.69 0.72 0.69 0.61 0.56 0.54 0.55 0.58 0.54 0.45 0.41 0.39 0.35 0.30 0.29 0.32 0.33 0.34 0.33 0.32 0.32 0.33"}, "peaks_in_eV_(and_Mb)": {"r²SCAN, whole hole": "534.2 (1.02), 536.3 (0.94), 538.2 (0.72)", "r²SCAN, half a hole": "536.0 (1.11), 538.0 (0.96), 540.7 (0.81), 545.6 (0.42)", "LAK, whole hole": "534.2 (1.00), 536.3 (0.90), 541.1 (0.58)"}, "edge_eV": {"r²SCAN, whole hole": 532.18, "r²SCAN, half a hole": 532.43, "LAK, whole hole": 532.15}, "mean_energy_eV": {"r²SCAN, whole hole": 538.55, "r²SCAN, half a hole": 539.01, "LAK, whole hole": 538.53}}, "absorption_with_the_defect": {"cross-section_in_Mb_at_every_0.5_eV_from_528_eV": {"r²SCAN, whole hole": "0.00 0.00 0.00 0.00 0.00 0.00 0.00 0.00 0.01 0.05 0.21 0.56 1.02 1.29 1.20 1.10 1.02 0.89 0.88 0.93 0.88 0.80 0.71 0.67 0.63 0.56 0.55 0.50 0.43 0.36 0.34 0.35 0.37 0.36 0.34 0.35 0.37 0.38 0.38 0.37 0.36", "r²SCAN, half a hole": "0.00 0.00 0.00 0.00 0.00 0.00 0.00 0.00 0.02 0.08 0.18 0.35 0.64 0.92 1.04 1.13 1.19 1.10 1.09 1.10 1.06 1.02 0.96 0.93 0.86 0.81 0.75 0.66 0.55 0.48 0.47 0.47 0.45 0.42 0.42 0.44 0.45 0.46 0.44 0.43 0.41", "LAK, whole hole": "0.00 0.00 0.00 0.00 0.00 0.00 0.00 0.00 0.01 0.06 0.25 0.59 1.04 1.26 1.13 1.06 0.99 0.86 0.84 0.87 0.85 0.79 0.70 0.66 0.60 0.53 0.52 0.48 0.40 0.33 0.33 0.35 0.36 0.34 0.34 0.35 0.36 0.37 0.37 0.36 0.35"}, "peaks_in_eV_(and_Mb)": {"r²SCAN, whole hole": "534.5 (1.30), 537.5 (0.93)", "r²SCAN, half a hole": "535.9 (1.19), 546.3 (0.46)", "LAK, whole hole": "534.4 (1.26), 537.5 (0.87)"}, "edge_eV": {"r²SCAN, whole hole": 533.06, "r²SCAN, half a hole": 533.24, "LAK, whole hole": 533.0}, "mean_energy_eV": {"r²SCAN, whole hole": 538.84, "r²SCAN, half a hole": 539.36, "LAK, whole hole": 538.81}}, "change_from_the_perfect_film_eV": {"edge": {"r²SCAN, whole hole": 0.89, "r²SCAN, half a hole": 0.82, "LAK, whole hole": 0.85}, "mean energy": {"r²SCAN, whole hole": 0.29, "r²SCAN, half a hole": 0.36, "LAK, whole hole": 0.29}}, "run_times": ["r²SCAN ground state, with core levels and field gradients, in VASP, 2 runs (173 to 174 atoms): 408 to 541 s each on 16 vCPUs (AMD EPYC, Intel Xeon).", "r²SCAN single point with a core hole, and its absorption at that density, in VASP, 2 runs (173 to 174 atoms): 1,564 to 1,702 s each on 16 vCPUs (AMD EPYC).", "r²SCAN single point with half a core hole, and its absorption at that density, in VASP, 2 runs (173 to 174 atoms): 1,741 to 2,157 s each on 16 vCPUs (AMD EPYC).", "LAK single point with a core hole, and its absorption at that density, in VASP, 2 runs (173 to 174 atoms): 2,062 to 2,763 s each on 16 vCPUs (AMD EPYC).", "LAK ground state, with core levels and field gradients, in VASP, 2 runs (173 to 174 atoms): 576 to 816 s each on 16 vCPUs (AMD EPYC, Intel Xeon)."]}